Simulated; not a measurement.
{"formula": "Ba3Sb2O6", "space_group": "C2/m", "property": "effective masses", "method": {"name": "r²SCAN without spin–orbit coupling or phonons, as the bare bands' conductivity masses, averaged over each edge's carriers at 300 K", "program": "The DFT code and BoltzTraP2 26.3.1", "known_error": "In our tests against HSE06 with spin–orbit coupling, r²SCAN's mean masses were 8% off for the electrons of 12 semiconductors and 13% off for the holes of nine, which were mostly too light."}, "notes": ["A carrier's mass is the harmonic mean over directions.", "The distance to the next band is the least at one k-point, among the states within 0.1 eV of the edge.", "Coordinates of k are in the reciprocal axes of the conventional cell.", "The remaining notes are on the crystal's structure and ground state.", "The gap in r²SCAN is typically 20 to 30% too narrow, by our tests."], "caution": "The crystal's structure or ground state is in some doubt; see the notes after the results.", "values": {"electron_mass_mₑ": 0.41, "electron_masses_by_direction_mₑ": {"at 25° from [101]": 0.28, "along b": 0.41, "at 3° from [10−1]": 0.74}, "electron_density_of_states_mass_mₑ": 0.42, "effective_density_of_conduction_states_at_300_K_per_cm3": 6.8e+18, "conduction_bottom_at": "zone-boundary point k = (0, 1, 0)", "distance_to_the_next_conduction_band_eV": 0.45, "hole_mass_mₑ": 0.56, "hole_masses_by_direction_mₑ": {"at 3° from a": 0.29, "along b": 0.6, "at 3° from the normal to the ab plane": 5.7}, "hole_density_of_states_mass_mₑ": 0.84, "effective_density_of_valence_states_at_300_K_per_cm3": 1.9e+19, "valence_top_at": "zone-boundary point k = (0, 1, 0)", "distance_to_the_next_valence_band_eV": 1.34}, "structure": {"cell": {"a": 6.326, "b": 6.496, "c": 10.371, "beta": 104.54}, "sites": [["Ba", "2a", 0, 0, 0], ["Ba", "4i", 0.1782, 0, 0.3623], ["Sb", "4i", 0.3971, 0, 0.8126], ["O", "4i", 0.2745, 0, 0.6165], ["O", "8j", 0.1127, 0.2784, 0.8079]], "relaxed_in": "r²SCAN", "starting_structure": "a calculated one from the Alexandria database"}, "ground_state": {"method": "r²SCAN", "program": "dft", "energy_above_hull_meV_per_atom": 94, "magnetic_order": "none"}, "notes_on_the_results": {"notes": ["The remaining notes are on the crystal's structure and ground state.", "The crystal lies 94 meV per atom above another structure of this formula, a measured one (COD 7222747) in space group P-1."]}, "run_times": {"this_property": ["r²SCAN single point with band energies, 2 runs (11 atoms, 48 k-points): 27 s (bands at 25 k-points) and 43 s (bands at 70 k-points) on 4 vCPUs (Intel Xeon).", "r²SCAN single point with band energies, 4 runs (11 atoms, 48 k-points): from 11 s (bands at 268 k-points) to 41 s (bands at 320 k-points) on 16 vCPUs, summing to 76 s.", "BoltzTraP2, band interpolation and Boltzmann transport (11 atoms, 3 bands, 589 irreducible k-points): 34 s on 4 vCPUs (AMD EPYC).", "Together these used 27 vCPU-minutes."]}}